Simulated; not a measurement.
{"formula": "RbMo3Te3", "space_group": "P6_3/m", "property": "pair of antisites", "of": {"defect": "Rb and Te on each other's sites", "ends_as": "another defect, in which an exchanged atom lies far from the site that it was given", "charge": 0}, "method": {"name": "r²SCAN+rVV10 supercell, relaxed in a fixed cell", "program": "dft", "known_error": "It wasn't checked against measurement; in our tests larger cells changed it by up to 0.52 eV, and may change it by more where the two atoms aren't neighbours or leave their sites."}, "notes": ["Two nearby atoms of unlike elements, from among Mo, Rb and Te, were exchanged in a supercell of 70 atoms that repeats every 10.9 Å, and all atoms were relaxed in the fixed cell.", "The values leave out spin–orbit coupling."], "caution": "The crystal's structure or ground state is in some doubt; see the notes after the results.", "structure": {"cell": {"a": 9.854, "c": 4.59}, "sites": [["Rb", "2c", "1/3", "2/3", 0.25], ["Mo", "6h", 0.0264, 0.166, 0.25], ["Te", "6h", 0.3552, 0.299, 0.25]], "relaxed_in": "r²SCAN+rVV10", "starting_structure": "a calculated one from the Materials Project"}, "values": {"energy_to_exchange_two_nearby_atoms_eV": 4.67}, "ground_state": {"method": "r²SCAN+rVV10", "program": "dft", "energy_above_hull_meV_per_atom": 0, "magnetic_order": "none"}, "notes_on_the_results": {"notes": ["The cheapest pair that stays exchanged is Rb–Te (3.71 Å), whose exchange takes 4.67 eV.", "The exchanged Te ends 1.4 Å and the exchanged Rb ends 1.8 Å from the site that it was given, so the energy is that of what the swap turns into, and not of a plain pair of antisites. The distances that shorten by 0.4 Å or more, to under 3.6 Å, are 1 Rb–Te from 4.59 to 3.41 Å, 1 Rb–Te from 4.22 to 3.56 Å, 1 Te–Te from 3.71 to 2.84 Å and 1 Te–Te from 3.71 to 3.21 Å. In all, 1 Te and 1 Rb move by 1.4 to 1.8 Å.", "A learned potential (PET-OMat) gave DFT its first guesses, and found no other low minimum by pushing the atoms around this pair, leaving aside any in which it goes back. Also relaxed: Rb–Te (3.74 Å), 0.23 eV higher; Mo–Rb (5.14 Å) from its first guess, 3.15 eV higher; Mo–Rb (5.14 Å) from a pushed guess, 3.43 eV higher. Part of that comparison is only on the relaxation's coarser k-points. Mo–Rb (4.31 Å) doesn't count, since on relaxing one of the two atoms goes back to its own site. Further pairs were relaxed only with that potential, which puts Mo–Te (2.88 Å) and Mo–Te (2.82 Å) higher, though it can misrank them.", "The remaining notes are on the crystal's structure and ground state.", "The ground state's bands, in r²SCAN+rVV10, touch or overlap only slightly, and that functional can close a real gap."]}, "run_times": {"this_property": ["The learned potential PET-OMat, relaxations of a supercell with an antisite pair, 2 runs (70 atoms): 43 s (5 defect positions) and 56 s (1 defect position) on 16 vCPUs.", "r²SCAN+rVV10 relaxation in a fixed cell, 11 runs (70 atoms, 8 k-points): from 67 s (6 steps) to 5.7 min (30 steps) on 16 vCPUs, summing to 34 min.", "r²SCAN+rVV10 single point, 9 runs (70 atoms): from 67 s (8 k-points, spin-polarised) to 3.0 min (24 k-points, spin-polarised) on 16 vCPUs, summing to 17 min.", "r²SCAN+rVV10 single point, 2 runs (14 atoms): 31 s (40 k-points) and 57 s (120 k-points) on 4 vCPUs (Intel Xeon).", "Together these used 14 vCPU-hours.", "Its runs, timed or not, include those on the perfect crystal."]}}